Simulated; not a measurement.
{"formula": "GdBiO3", "space_group": "Cm", "property": "surface energy and band edges", "of": {"face": "(1 0 0)", "terminations": ["Bi, with 2 O at 0.41 Å beneath it as cut", "Bi, with O at 0.71 Å beneath it as cut"]}, "method": {"name": "r²SCAN on a slab", "program": "dft"}, "notes": ["The cut breaks 5.2 Gd–O (2.42 Å) and 2.6 Bi–O (2.15 Å) bonds per nm², for the two new faces together.", "The slab's two sides differ, so its energy and stress are their means, and any pair of numbers is in the order of the terminations.", "The slab is bare and stoichiometric. A learned potential (PET-OMat, with Tb for Gd) chose its cut.", "The values leave out spin–orbit coupling.", "The remaining notes are on the crystal's structure and ground state.", "With spin–orbit coupling a gap in r²SCAN is usually too narrow, so it needn't be nearer the real one than the gap without.", "r²SCAN can choose the wrong magnetic order, or give one to a crystal that really has none."], "caution": "Some of these results are doubtful; see the notes after them.", "values": {"mean_surface_energy_J_per_m2": null, "ionisation_energy_eV": null, "electron_affinity_eV": null}, "structure": {"cell": {"a": 8.934, "b": 8.694, "c": 4.452, "beta": 89.48}, "sites": [["Gd", "4b", 0, 0.2441, 0], ["Bi", "2a", 0.1872, 0, 0.5162], ["Bi", "2a", 0.7133, 0, 0.64], ["O", "2a", 0.1074, 0, 0.9812], ["O", "2a", 0.4974, 0, 0.856], ["O", "4b", 0.0345, 0.1859, 0.4924], ["O", "4b", 0.2593, 0.3202, 0.9395]], "relaxed_in": "r²SCAN", "starting_structure": "a calculated one from the Alexandria database", "slab": {"atoms": 100, "thickness_A": 22.3, "surface_cell": {"a": 8.69, "b": 8.9, "gamma": 90.0}}}, "ground_state": {"method": "r²SCAN", "program": "dft", "energy_above_hull_meV_per_atom": 72, "magnetic_order": "antiferromagnetic"}, "notes_on_the_results": {"notes": ["As cut, the slab has an electric field inside, from a polar cut or from charge that passes between its sides, and it wasn't relaxed. Another termination of this face needn't have one. Such a field tilts a slab's levels, and makes its energy depend on its thickness. So its figures are unreliable, and none is given as a value.", "The remaining notes are on the crystal's structure and ground state.", "Without spin–orbit coupling, a wide gap in r²SCAN of an oxide of Bi is typically within about 10% of the measured edge of absorption."], "on_the_method": {"known_error": "None applies, since it gives no value."}}, "run_times": {"this_property": ["The learned potential PET-OMat, first guess at the structure, which DFT may not use (20 atoms): 10 s on 4 vCPUs (AMD EPYC).", "The learned potential PET-OMat, screening and relaxations of candidate slabs, 6 runs (at most 96 atoms): from 1.7 min to 8.1 min (both of those: 1 face) on 16 vCPUs (AMD EPYC), summing to 25 min.", "r²SCAN single point, 22 runs (spin-polarised): from 12 s (20 atoms, 48 k-points) to 50 min (60 atoms, 81 k-points, cell with vacuum) on 16 vCPUs (AMD EPYC), summing to 1.9 h.", "r²SCAN single point, 2 runs (120 atoms, 28 k-points, spin-polarised, cell with vacuum): 7.2 to 27 min each on 32 vCPUs (Intel Xeon).", "r²SCAN relaxation in a fixed cell, 2 runs (4 k-points, spin-polarised, cell with vacuum): 2.2 min (60 atoms, 7 steps) and 2.5 min (100 atoms, 6 steps) on 16 vCPUs (AMD EPYC).", "r²SCAN single point with band energies (100 atoms, 9 k-points, bands at 20 k-points, spin-polarised, cell with vacuum): 7.5 min on 16 vCPUs (AMD EPYC).", "r²SCAN single point with band energies, 2 runs (20 atoms, bands at 1 k-point, spin-polarised): 18 s (18 k-points) and 26 s (30 k-points) on 4 vCPUs (AMD EPYC).", "HSE06 single point with band energies (20 atoms, 18 k-points, bands at 4 k-points, spin-polarised): 87 s on 16 vCPUs (AMD EPYC).", "HSE06 single point (60 atoms, 4 k-points, spin-polarised, cell with vacuum): 4.2 min on 16 vCPUs (AMD EPYC).", "Together these used 60 vCPU-hours.", "These runs were for 7 cuts of its faces together."]}}